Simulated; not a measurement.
{"step": "SiH2I2* → SiH2I* + I*", "covered_by": "CO*, 4 in the cell, or 3.4 a nm²", "face": "CoSi(100)", "about": "Part of a network of reactions for the thermal atomic layer deposition of CoSi on itself. The slab was cut from the crystal at rev-vdW-DF2's lattice (a = 4.419 Å), and is 7.5 Å thick, with its lowest 50% of atoms held and Co and Si outermost. In rev-vdW-DF2 it had the lowest surface energy, by only 1 to 3%, of 29 endings of 6 low-index faces that aren't polar, each in its smallest cell, at chemical potentials midway between those of the film's equilibria with its two neighbouring solids. In rev-vdW-DF2's tests of this slab with Cl, CO and an adatom, a finer k-mesh than the energies' moved an energy of adsorption by up to 0.008 eV (0.5%), a wider cell (where the site was the same) by 0.005 eV (0.3%), and more held layers by 0.01 eV (0.7%), where the percentages are of those energies' mean size. The clean slab has no moment in rev-vdW-DF2, but r²SCAN+rVV10 has a magnetic state that is 20 meV an atom lower, which isn't used.", "method": "Plane-wave PAW DFT in our DFT code. rev-vdW-DF2 made the structures and vibrations, from starts that learned potentials proposed, and r²SCAN+rVV10, optB88-vdW and RPBE are single points on those structures. optB88-vdW is close kin to rev-vdW-DF2, so their agreement shows little. RPBE has no dispersion, so it binds large fragments too weakly, to the slab and to each other. A star marks what is adsorbed. Energies are electronic, with no zero-point energy unless they say so. PET-MAD ran with D3 dispersion. The slab is Co48Si48, with its lowest 48 atoms held, in a cell of 1.17 nm² by 25 Å, with a dipole correction. Its k-mesh is 2×2 shifted for structures and 3×3 for energies, which are extrapolated from a Gaussian smearing of 0.2 eV. Each energy had a search for lower electronic states. rev-vdW-DF2's also tested for a magnet, and the other methods have spin only where it found one. In a bond or a structure the slab's atoms are marked (s) and the layer's (l), and z is from the slab's highest atom under the layer alone. Atoms count as bonded within 1.22 times the sum of their covalent radii plus 0.1 Å, and hollows of different stacking aren't told apart. Wavenumbers are with the slab held still, so by the reduced mass the stretch of a bond to one of its atoms is too low, by up to about half where that atom is much the lighter. The layer is held still too, so the stretch of a heavy atom's bond to one of its light atoms can be several times too low. The layer's copies are spectators, and whatever the equation names is added to them. Every structure has that same count, which stay whole on the slab but are arranged anew, and its energy is taken against the layer alone, as its own search arranged it, which needn't be the lowest way. What is added can squeeze the spectators into the rest of a small cell, which can cost more than on a wide face at this coverage. Only a metal atom that is added, bare or in a complex, may bond to spectators, and not if one of its ligands is their like. Any other bond to one counts as another species, and so as another step. Whether such a layer would form, or last at a process's temperature, isn't tested here. Each reactant and product is at its lowest found, in a cell of its own with the whole layer. But SiH2I2* was sought by landing the free molecule, so a lower form may lie behind a barrier. A path may pass through such a form, and the values still count from the given one.", "the_layer_alone_in_rev-vdW-DF2": {"copies_by_their_bonds": {"C to 1 Co": 4}}, "search": "The learned potential PET-MAD began 18 scans and 40 guesses with the bonds half made, tried tops in 64 further arrangements of the spectators, and refined the lowest. DFT tried 4 of its lowest paths, and a lower one may exist. Moves between sites, of the spectators too, are taken to be faster than the step.", "known_errors": ["Against 15 barriers of small molecules on Ru, Rh, Ir and NiAl, derived from measurements (three are those of functionals that match molecular beams, one of them RPBE), the mean absolute error was 0.41 eV (46% of the mean size) in rev-vdW-DF2, 0.50 (55%) in r²SCAN+rVV10, 0.35 (39%) in optB88-vdW and 0.16 (18%) in RPBE. On average rev-vdW-DF2 put the 7 from the gas 0.56 eV (77%) too low, the 5 splittings on the surface 0.29 eV (31%) too low and the 3 recombinations 0.28 eV (22%) too high. In rev-vdW-DF2, 29 differences between them of over 0.2 eV (0.87 on average) were 58% off, and 86% had the right sign. So rev-vdW-DF2 missed our pass mark (0.2 eV and 25%, with differences under 50% off and 85% right in sign). RPBE met it. Trends between faces are barely tested. No measured case had a halogen, a precursor or a large ligand, or was on Mo or a silicide.", "That check is of clean faces. Among spectators only two values were checked, water's binding among O on Ru and CO's barrier to burning among O on Rh (with 0.44 of a layer, against the measured 0.5), and the mean absolute error was 0.18 eV (20% of the mean size) in rev-vdW-DF2, 0.33 (37%) in r²SCAN+rVV10, 0.18 (21%) in optB88-vdW and 0.27 (30%) in RPBE. These are too few for a pass.", "A lower arrangement may exist. A fragment that is no step's reactant has seldom had such a start.", "Of 161 random states and tops on covered faces, a search twice as long from another seed found one lower by over 0.1 eV for 29 (18%), by 1.12 eV at most, and only a higher one for 25. It found one for 1 of the 2 that had none.", "In 14 random cases with no spin in the narrower cells, VASP's r²SCAN+rVV10 gave the saddles' heights over their two ends within 0.008 eV of this program's on average (1.0% of their mean size), and 0.04 eV at worst."], "outcome": "The top is a saddle that was converged on DFT's forces, with a negative curvature along its mode. DFT relaxations from its two sides gave the structures before and after it. Those could stop at 0.05 eV/Å, so either may be a shelf and no true minimum.", "top_above_the_reactants_eV": {"covered": {"rev-vdW-DF2": 0.43, "r²SCAN+rVV10": 0.47, "optB88-vdW": 0.42, "RPBE": 0.4, "range": "0.07 eV, 16% of their mean size (0.05 eV without RPBE)"}, "clean": {"rev-vdW-DF2": 0.1, "r²SCAN+rVV10": 0.14, "optB88-vdW": 0.09, "RPBE": 0.12}}, "top_above_the_free_molecule_eV": {"covered": {"rev-vdW-DF2": -1.93, "r²SCAN+rVV10": -2.13, "optB88-vdW": -1.92, "RPBE": -0.7, "range": "1.43 eV, 86% of their mean size (0.21 eV without RPBE)", "signs": "agree"}, "clean": {"rev-vdW-DF2": -2.4, "r²SCAN+rVV10": -2.6, "optB88-vdW": -2.3, "RPBE": -1.1}}, "top_above_the_products_eV": {"covered": {"rev-vdW-DF2": 1.2, "r²SCAN+rVV10": 1.35, "optB88-vdW": 1.04, "RPBE": 0.99, "range": "0.36 eV, 31% of their mean size (0.31 eV without RPBE)"}, "clean": {"rev-vdW-DF2": 0.57, "r²SCAN+rVV10": 0.72, "optB88-vdW": 0.49, "RPBE": 0.61}}, "reaction_energy_eV": {"covered": {"rev-vdW-DF2": -0.77, "r²SCAN+rVV10": -0.87, "optB88-vdW": -0.63, "RPBE": -0.59, "range": "0.28 eV, 39% of their mean size (0.24 eV without RPBE)", "signs": "agree"}, "clean": {"rev-vdW-DF2": -0.47, "r²SCAN+rVV10": -0.58, "optB88-vdW": -0.39, "RPBE": -0.49}}, "rise_of_the_top_from_the_clean_face_eV": {"rev-vdW-DF2": 0.47, "r²SCAN+rVV10": 0.46, "optB88-vdW": 0.37, "RPBE": 0.4, "range": "0.10 eV, 24% of their mean size (0.10 eV without RPBE)", "signs": "agree"}, "entrance": "PET-MAD pressed the molecule through the layer onto the slab and lifted it off in several ways, and DFT relaxed only the highest point of the lowest one or two, with the height of its centre held and springs that keep its bonds from stretching far, which can raise it. A point whose layer then moved by over 0.8 Å is passed over, so the easiest way in may be lower. It lay 3.0 Å from the slab, and at -0.60 eV against the free molecule in rev-vdW-DF2. So no clear barrier over the gas was seen, but the potential may hide one further in.", "rates": {"about": "By transition-state theory, at kT/h over the highest in free energy of the top and the two sides, with no tunnelling, diffusion or count of equivalent paths. Where two fragments meet, a constant is per site, and is to be multiplied by both coverages. The adsorbate's atoms vibrate harmonically on a rigid slab, with imaginary modes and those under 50 cm⁻¹ raised to that, which understates the entropy of what is loosely bound. They leave out the layer's own vibrations and the entropy of its arrangements.", "°C": [200, 300, 400], "forward": {"rev-vdW-DF2_zero_point_change_to_the_top_eV": 0.0, "rev-vdW-DF2_prefactor_over_the_top_at_300_°C_per_s": "3.1e+12", "log10_rate_constant_per_s": {"rev-vdW-DF2": [7.9, 8.7, 9.3], "r²SCAN+rVV10": [7.4, 8.3, 9.0], "optB88-vdW": [8.1, 8.9, 9.4], "RPBE": [8.2, 9.0, 9.5], "range": [0.8, 0.7, 0.5], "range_without_RPBE": [0.7, 0.6, 0.4]}}, "backward": {"rev-vdW-DF2_zero_point_change_to_the_top_eV": 0.0, "rev-vdW-DF2_prefactor_over_the_top_at_300_°C_per_s": "3.5e+12", "log10_rate_constant_per_s": {"rev-vdW-DF2": [-0.3, 1.9, 3.5], "r²SCAN+rVV10": [-1.8, 0.7, 2.4], "optB88-vdW": [1.4, 3.4, 4.7], "RPBE": [2.0, 3.8, 5.1], "range": [3.8, 3.1, 2.7], "range_without_RPBE": [3.2, 2.7, 2.3]}}, "from_the_gas": {"about": "Of an ideal gas that is trapped at every collision, and then either leaves or takes this step, on 15 sites a nm². It assumes a free way to where the path begins, which may be a ready hole in the layer, so the real chance may be orders of magnitude lower.", "collisions_per_site_and_s_at_10_Pa": [4800.0, 4400.0, 4000.0], "log10_chance_per_collision_if_the_way_in_is_free": {"rev-vdW-DF2": [0.0, 0.0, 0.0], "r²SCAN+rVV10": [0.0, 0.0, 0.0], "optB88-vdW": [0.0, 0.0, 0.0], "RPBE": [0.0, -0.1, -0.3], "range": [0.0, 0.1, 0.3], "range_without_RPBE": [0.0, 0.0, 0.0]}}}, "in_rev-vdW-DF2": {"apart": {"SiH2I2*": "Si to 1 Co; H to 1 Co; I to 1 Co", "I*": "I to 1 Co and 1 Si", "SiH2I*": "Si to 2 Co and 2 Si; H to 1 Co; I to 1 Co and 1 Si"}, "along_the_path": {"before": {"eV_against_the_top_on_the_structures_mesh": -0.15, "parting_Si2–I5_Å": 2.77, "bonded": "Si to 1 Co and 1 Si; H to 1 Co; I to 1 Co"}, "top": {"eV_against_the_top_on_the_structures_mesh": 0.0, "parting_Si2–I5_Å": 3.24, "bonded": "Si to 1 Co and 1 Si; H to 1 Co; I to 1 Co"}, "after": {"eV_against_the_top_on_the_structures_mesh": -0.22, "parting_Si2–I5_Å": 4.25, "bonded": "Si to 1 Co and 1 Si; H to 1 Co; I to 1 Co and 1 Si"}}, "at_the_top": {"bonds_to_the_slab_Å": {"Si2–Co(s)": [2.27], "Si2–Si(s)": [2.48], "H4–Co(s)": [1.55], "I5–Co(s)": [2.53]}, "own_bonds_Å": {"I1–Si2": 2.46, "Si2–H3": 1.49, "Si2–H4": 1.73}, "bader_charge_e": -0.19, "bader_charges_e": {"I1": -0.46, "Si2": 1.55, "H3": -0.62, "H4": -0.41, "I5": -0.26}, "work_function_eV": {"the_layer_alone": 5.53, "with_it": 5.54}, "wavenumbers_cm-1": "29i 24 31 36 72 119 167 235 376 430 619 706 1003 1716 2153", "to_the_nearest_spectators_Å": ["I1–O(l) 3.59", "I5–O(l) 4.10", "I5–C(l) 4.64"], "structure_Å": "I1 0.00 0.00 3.79; Si2 1.52 0.57 1.95; H3 2.72 1.24 2.51; H4 0.69 1.99 1.40; I5 3.69 -1.77 2.47; Si(s) 1.71 -0.86 -0.06; Co(s) 0.70 1.36 -0.02; Co(s) 3.85 -1.89 -0.06; O(l) -2.79 -2.08 2.90; O(l) 0.89 -4.73 2.91; C(l) 7.11 -4.84 1.75"}}, "doubts": ["Some of these results are doubtful; see the notes after them."], "notes_on_the_results": {"doubts": ["In rev-vdW-DF2 2 of 5 starts of SiH2I2* didn't stay as they were. The lowest of those became SiHI2* + H*, 0.14 eV above the given state, which may be short-lived.", "In rev-vdW-DF2 1 of 4 starts of SiH2I2* on the clean face didn't stay as they were. The lowest of those became SiHI2* + H*, 0.06 eV below the given state, which may be short-lived.", "On PET-MAD 35 of 112 starts of SiH2I2* on the clean face broke up, so it may split as it lands. Its state is only the lowest that stayed whole."]}, "run_times": ["a search for a fragment's layers with the learned potential PET-MAD (132 atoms): 5,881 s on 16 vCPUs (AMD EPYC).", "anneals by molecular dynamics, and relaxations with a learned potential, and not DFT (104 atoms): 109 s on one shared H100.", "relaxations with a learned potential, and not DFT (104 atoms): 1 s on one shared H100.", "rev-vdW-DF2 relaxation of a slab in our DFT code, 4 runs (104 atoms): 105 to 282 s each on 16 vCPUs (AMD EPYC).", "rev-vdW-DF2 single point on a slab in our DFT code, with a search for lower electronic states, 3 runs (104 to 109 atoms): 33 to 1,173 s each on 16 vCPUs (AMD EPYC, Intel Xeon).", "a search for a fragment's poses with the learned potential PET-MAD (101 atoms): 1,307 s on 16 vCPUs (AMD EPYC).", "a search for a step's saddles with the learned potential PET-MAD, 2 runs (101 to 109 atoms): 825 to 1,659 s each on 16 vCPUs (AMD EPYC, Intel Xeon).", "a search for a fragment's poses among spectators with the learned potential PET-MAD (109 atoms): 1,232 s on 16 vCPUs (AMD EPYC).", "rev-vdW-DF2 search for a saddle and its ends in our DFT code, with the learned potential PET-MAD choosing the steps (109 atoms): 2,900 s on 16 vCPUs (Intel Xeon).", "r²SCAN+rVV10 single point on a slab in our DFT code, with a search for lower electronic states, 2 runs (104 to 109 atoms): 232 to 501 s each on 16 vCPUs (AMD EPYC, Intel Xeon).", "optB88-vdW single point on a slab in our DFT code, with a search for lower electronic states, 2 runs (104 to 109 atoms): 79 to 113 s each on 16 vCPUs (AMD EPYC).", "RPBE single point on a slab in our DFT code, with a search for lower electronic states, 2 runs (104 to 109 atoms): 71 s each on 16 vCPUs (AMD EPYC, Intel Xeon).", "rev-vdW-DF2 force constants of an adsorbate by finite differences in our DFT code (109 atoms): 425 s on 16 vCPUs (AMD EPYC)."]}